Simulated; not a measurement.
{"formula": "NaCaCoF6", "space_group": "C2", "property": "orbital make-up of the electronic states", "method": {"name": "r²SCAN+U (U = 2.3 eV on Co), with Löwdin's projections of the states", "program": "our DFT code", "known_error": "In our tests on eleven compounds of Cr to Ni, VASP's U, which acts on other orbitals than our DFT code's, gave the d states 1 to 9 points more of the valence edge, in one made the lowest empty state another band's, and moved the d states' centre up by up to 0.4 eV and the anion's p down by up to 0.6 in the five where those were compared, while another choice of orbitals often changes a share by 10 to 60% of itself."}, "notes": ["Our DFT code projects the states on free atoms' orbitals, made orthogonal by Löwdin's method, and our own script averages over energy, so counts and shares are approximate.", "A shell's centre is the mean energy of the middle 80% of its filled states, over all its element's atoms, and its marks are the means around their 10% and 90% points. Its count includes its share of the bonds, so a formally empty shell has one too.", "What a shell has below the lowest energy that is counted, as in the 2s bands of N, O and F, is left out, so its count can be short.", "Energies are from the valence-band top, and states are counted down to −12 eV. A shell may have gaps between its marks, so its centre is a mean and needn't be a level. Weight in a distant band can pull a mark far out, and the centre too.", "The U lowers the filled states of the shell that it acts on and raises the empty ones, so these figures depend on its size.", "The shares of the highest filled and the lowest empty state are means over any states that are degenerate with them. Those within 0.3 eV can differ, since a flatter band nearby can outweigh that state.", "The rest of the states lies in shells that aren't named, such as most elements' outer s, or in no orbital, as between the atoms. Most metals' empty p shells aren't projected on, so their neighbours' counts and shares take in part of that weight.", "The empty d shell of Ca is projected on for the shares, and not for the counts.", "The d shell of Ca is wide enough to take in part of the neighbours' states, so its weight in the filled states can be too high.", "The remaining notes are on the crystal's structure and ground state.", "In our tests on five chlorides and bromides, the gap in r²SCAN with a U was up to 1.5 eV too narrow. We have tested no fluoride, whose gap may be several eV too narrow.", "r²SCAN+U can choose the wrong magnetic order, or give one to a crystal that really has none.", "With a U, an order of the d orbitals can distort a crystal far more than it really does."], "caution": "The crystal's structure or ground state is in some doubt; see the notes after the results.", "values": {"filled_shells": {"Co 3d": {"electrons_per_atom": 6.6, "centre_eV": -4.29, "lower_mark_eV": -6.3, "upper_mark_eV": -0.3}, "F 2p": {"electrons_per_atom": 5.7, "centre_eV": -2.0, "lower_mark_eV": -3.6, "upper_mark_eV": -0.9}}, "shares_within_0.3_eV_of_the_valence_band_top_percent": {"F 2p": 57, "Co 3d": 41, "Ca 3d": 1, "the rest": 1}, "shares_within_0.3_eV_of_the_conduction_band_bottom_percent": {"Co 3d": 87, "F 2p": 12, "the rest": 1}, "shares_of_the_highest_filled_state_percent": {"Co 3d": 55, "F 2p": 44, "the rest": 1}, "shares_of_the_lowest_empty_state_percent": {"Co 3d": 85, "F 2p": 13, "the rest": 1}, "other_spins_edge_below_the_valence_band_top_eV": 0.06, "other_spins_edge_above_the_conduction_band_bottom_eV": 0.15, "top_and_bottom_have_opposite_spins": true}, "structure": {"cell": {"a": 15.774, "b": 9.018, "c": 5.148, "beta": 90.07}, "sites": [["Na", "2a", 0, 0, 0], ["Na", "4c", 0.144, 0.5673, 0.0026], ["Ca", "2b", 0, 0.3346, 0.5], ["Ca", "4c", 0.1853, 0.8968, 0.5001], ["Co", "2b", 0, 0.7101, 0.5], ["Co", "4c", 0.1671, 0.2106, 0.995], ["F", "4c", 0.0431, 0.5497, 0.2973], ["F", "4c", 0.0572, 0.8562, 0.2966], ["F", "4c", 0.0675, 0.1916, 0.2133], ["F", "4c", 0.1016, 0.7286, 0.7111], ["F", "4c", 0.1122, 0.354, 0.7796], ["F", "4c", 0.1209, 0.0606, 0.7752], ["F", "4c", 0.2083, 0.3672, 0.2119], ["F", "4c", 0.2255, 0.073, 0.2111], ["F", "4c", 0.233, 0.7206, 0.2244]], "relaxed_in": "r²SCAN+U (U = 2.3 eV on Co)", "starting_structure": "a guess, made by putting other elements into another crystal's structure, and relaxing or resizing it with learned potentials"}, "ground_state": {"method": "r²SCAN+U", "program": "our DFT code", "energy_above_hull_meV_per_atom": 20, "magnetic_order": "ferrimagnetic", "kind_of_order_is_decided_in_this_method": false}, "notes_on_the_results": {"notes": ["The remaining notes are on the crystal's structure and ground state.", "The crystal's relaxation began in space group P321 with 27 atoms in the primitive cell, and didn't keep that symmetry.", "The magnetic order is undecided, since the lowest states are too close to rank with confidence.", "The electrons with a U may settle in several states, and this is the lowest that a search found in this cell."]}, "run_times": {"this_property": ["Our DFT code, r²SCAN+U single point with density of states, 2 runs (27 atoms, 80 k-points, 539-point k-mesh for the density of states, spin-polarised): 7.7 to 12 min each on 16 vCPUs (Intel Xeon).", "Of these, the runs added for the analysis of the shells (methods run: r²SCAN+U) used 2.1 vCPU-hours.", "Of these, the runs added for the analysis of the band edges (methods run: r²SCAN+U) used 3.2 vCPU-hours.", "A calculation may also rest on runs that weren't added for it."]}}